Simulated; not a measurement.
{"formula": "Ir6Ga3Sn2B2", "space_group": "P-62m", "property": "orbital make-up of the electronic states", "method": {"name": "r²SCAN, with Löwdin's projections of the states", "program": "our DFT code", "known_error": "In our tests on 61 crystals, our DFT code and VASP agreed within 0.05 eV on a centre and 1 point on a share nine times in ten, but another choice of orbitals often changes a share by 10 to 60% of itself, and typically moves a centre by 0.1 eV, or by 0.3 for an early metal's d and 0.7 for a metal's p."}, "notes": ["Our DFT code projects the states on free atoms' orbitals, made orthogonal by Löwdin's method, and our own script averages over energy, so counts and shares are approximate.", "A shell's centre is the mean energy of the middle 80% of its filled states, over all its element's atoms, and its marks are the means around their 10% and 90% points. Its count includes its share of the bonds, so a formally empty shell has one too.", "Energies are from the Fermi level, and states are counted down to −12 eV, or −17 for Ga 4s, Ga 4p, Sn 5s, Sn 5p and B 2p. A shell may have gaps between its marks, so its centre is a mean and needn't be a level. Weight in a distant band can pull a mark far out, and the centre too.", "Densities of states are of both spins, and are converged to about 5%, except beside narrow peaks and in dips. Those at the Fermi level are averaged over about 0.1 eV, so beside a steep edge they take in its tail.", "The rest of the states lies in shells that aren't named, such as most elements' outer s, or in no orbital, as between the atoms. Most metals' empty p shells aren't projected on, so their neighbours' counts and shares take in part of that weight.", "These states are calculated without spin–orbit coupling, which would split Ir 5d and Sn 5p."], "structure": {"cell": {"a": 6.394, "c": 5.543}, "sites": [["Ir", "6i", 0.2629, 0, 0.2509], ["Ga", "3f", 0.599, 0, 0], ["Sn", "2d", "1/3", "2/3", 0.5], ["B", "1a", 0, 0, 0], ["B", "1b", 0, 0, 0.5]], "relaxed_in": "r²SCAN", "starting_structure": "a calculated one, made by putting other elements into a structure from the Materials Project or the Crystallography Open Database and relaxing it with the learned potential PET-OMat"}, "values": {"filled_shells": {"Ir 5d": {"electrons_per_atom": 8.0, "centre_eV": -3.08, "lower_mark_eV": -6.3, "upper_mark_eV": -0.8}, "Ga 4s": {"electrons_per_atom": 1.1, "centre_eV": -6.8, "lower_mark_eV": -9.8, "upper_mark_eV": -2.6}, "Ga 4p": {"electrons_per_atom": 2.0, "centre_eV": -4.18, "lower_mark_eV": -9.1, "upper_mark_eV": -1.2}, "Sn 5s": {"electrons_per_atom": 1.3, "centre_eV": -7.78, "lower_mark_eV": -9.8, "upper_mark_eV": -3.6}, "Sn 5p": {"electrons_per_atom": 2.4, "centre_eV": -3.71, "lower_mark_eV": -7.3, "upper_mark_eV": -1.2}, "B 2p": {"electrons_per_atom": 2.5, "centre_eV": -5.26, "lower_mark_eV": -8.6, "upper_mark_eV": -1.6}}, "states_at_the_fermi_level_per_eV_per_atom": 0.25, "mean_states_per_eV_per_atom_in_ranges_from_the_fermi_level": {"−1.5 to 0 eV": 0.69, "−0.3 to 0 eV": 0.27, "0 to 0.3 eV": 0.23, "0 to 1.5 eV": 0.21}, "shares_at_the_fermi_level_percent": {"Ir 5d": 55, "Ga 4p": 13, "Sn 5p": 11, "B 2p": 7, "Ga 4s": 3, "Sn 5s": 2, "the rest": 9}, "states_at_the_fermi_level_per_eV_per_atom_of_its_element": {"Ir 5d": 0.3, "Ga 4s": 0.029, "Ga 4p": 0.14, "Sn 5s": 0.029, "Sn 5p": 0.18, "B 2p": 0.11}}, "ground_state": {"method": "r²SCAN", "program": "our DFT code", "energy_above_hull_meV_per_atom": 0, "magnetic_order": "none"}, "notes_on_the_results": {"notes": ["Within 1.5 eV of the Fermi level the density of states, per eV and atom and averaged over about 0.1 eV, is highest (1.00) at the lower end of that range. Within 1.5 eV of the Fermi level it is lowest (0.17) at +0.90 eV."]}, "run_times": {"this_property": ["Our DFT code, r²SCAN single point with density of states (13 atoms, 7×7×7 k-mesh, 12×12×12 k-mesh for the density of states): 32 s on 16 vCPUs (AMD EPYC)."]}}